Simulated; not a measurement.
{"step": "Si• + H₂O → Si–OH + H", "site": "a dangling bond on Si, backed by two Si and one Ge (a model of the Pb1 centre)", "place": "1.0 Å into the Si₀.₅Ge₀.₅ from interface 1, strained Si₀.₅Ge₀.₅(001) under SiO₂", "stack": "SiO₂ on strained Si₀.₅Ge₀.₅(001)", "series": ["a molecule that passivates one dangling bond and frees an H atom (at H109, a dangling bond on Si, backed by two Si and one Ge (a model of the Pb1 centre)) in a stack of SiO₂ on strained Si₀.₅Ge₀.₅(001), by the molecule", "the step X• + H₂O → X–OH + H (X is the site's own atom), at the dangling bonds in a stack of SiO₂ on strained Si₀.₅Ge₀.₅(001)", "X• + H₂O → X–OH + H (X is the site's own atom), at the dangling bond that H109 leaves in a stack of SiO₂ on Si(001) (model 3), and in stacks of the same bonding, by the channel's share of Ge"], "model": "The clean cell has 208 atoms and is 10.9 × 10.9 Å in the plane. It repeats 18 Å of Si₀.₅Ge₀.₅ and 12 Å of amorphous SiO₂, with no vacuum. In the plane the Si₀.₅Ge₀.₅ has r²SCAN's lattice constant of Si (a = 5.444 Å). The alloy is ordered, but its atoms that bond to the film's anions are all Si, and so are those that bear H. Its band edges are those of a 16-atom cell, which in r²SCAN lay within 0.06 eV (about 10% of the gap) of the mean of six random 64-atom ones. The film is one small, fully bonded network of about 2.2 g/cm³, which stands in for the glass. The channel's atoms with one, two and three bonds to O number 2, 5 and 2 at interface 1, and 2, 5 and 0 at interface 2. The cell has the bonds of a model of SiO₂ on Si(001). That is one of 48 networks that were annealed by switching bonds under a model of springs, with six H atoms on chosen sorts of site. The learned potential PET-MAD relaxed the lowest, and r²SCAN chose among eight for a low energy, a clean gap, a small field in the channel and a usual density. The cell was aged until 47 anneals and pushes with PET-MAD proposed nothing that r²SCAN put 0.01 eV lower. r²SCAN then relaxed its atoms and its period. A real interface has many local structures, and this is only one. The disorder of so small a cell leaves a built-in field of about 0.5 V/nm in the film, in HSE06, which shifts its levels with depth.", "method": "Plane-wave PAW DFT in our DFT code, with waves that fade out about a cutoff of 510 eV and end at 561, the one k-point (¼, ¼, ¼) and 0.01 eV of Gaussian smearing. A model of springs sketched routes for this step, with its possible partners and the sides from which they meet. PET-MAD and another learned potential followed those, and proposed 8 routes. The meta-GGA r²SCAN took a single point at each one's top, and relaxed the ends of the lowest 5, with all atoms free in a fixed lattice. It ran a climbing-image nudged elastic band of five inner images on 3 of them, and the one with about the lowest top is given, with a preference for the named bonds and for low ends. The screened hybrid HSE06 then relaxed that route's ends and band again. The values in the double range-separated hybrid HISS and the long-range corrected hybrid LC-ωPBE are single points on HSE06's structures. The values in r²SCAN+rVV10 and the GGA RPBE are single points on r²SCAN's structures. The periodic images of each stage's fitted dipole are removed by this study's own model of layered dielectrics. Every functional's start, top and end were solved with a search for lower electronic states. This is one step at one site of one model, and another mechanism can be lower. The energies have no vibrations, tunnelling or temperature.", "known_errors": "Against 10 measured activation energies of H₂'s reaction with dangling bonds and of the H's loss, with zero-point terms, HSE06 was 0.35 eV off on average (16% of their size). That missed our marks, but beat predicting no change between like cases. The others' mean misses were: HISS 0.36 eV (17%), r²SCAN 0.39 eV (18%). At the Si and Ge of a channel, its barriers counted from H₂ in the gas were on average 0.33 eV too low (21%), and its energies to free an H atom 0.48 eV too high (18%). Some of the measured barriers count from H₂ dissolved in the oxide, which could move that first error by 0.1 eV (6%) either way. Those are all in Si, SiGe, SiC or SiO₂, and no other material's, passivant's or step's energy was checked. In 162 cases drawn at random, a wider search from another seed found a top over 0.1 eV lower in r²SCAN for 11, by up to 1.05 eV (65% of its barrier). In 124 cases, VASP's r²SCAN barrier on the same structures differed by 0.01 eV on average (0.9%). A site alone was relaxed once from the clean stack's structure, with no search for lower forms. ", "notes": ["In HSE06 the step between the relaxed ends differs from its name, as Ge91–Si102 also breaks.", "In HSE06 and r²SCAN the H that is given off ends bonded to Si102, and not as a free atom.", "In HSE06 and r²SCAN the program warned that an end may lie above its minimum, which would make the barrier from it too low.", "In r²SCAN another route's end, with the products placed otherwise, lies 0.79 eV under this one's, so the barrier from there is that much higher.", "The two paths differ in whether Ge91–Si102 changes, so some of the functionals' spread may come from that.", "HSE06's end relaxed to another structure than r²SCAN's, with an atom over 0.7 Å away, so their reaction energies and the barriers from there can't be compared."], "conventions": "The reaction energy is the end's less the start's. Each is this route's own local minimum, with the reactants or the products side by side, and their lowest form can lie well under it. Atoms keep their numbers in the clean stack, but for added ones and the site's own H, which follow those, and z runs across the layers. Each near atom is given in one periodic image, so a bond may cross the cell's edge. An IAO charge is an atom's charge in our DFT code's intrinsic atomic orbitals.", "bonds_in_HSE06": {"broken": ["Ge91–Si102", "O209–H211"], "formed": ["Si102–O209", "Si102–H211"]}, "barrier_eV": {"HSE06": 1.8, "HISS": 1.91, "LC-ωPBE": 1.83, "r²SCAN": 1.76, "r²SCAN+rVV10": 1.74, "RPBE": 1.87}, "reverse_barrier_eV": {"HSE06": 1.22, "HISS": 1.39, "LC-ωPBE": 1.35, "r²SCAN": 0.92, "r²SCAN+rVV10": 0.91, "RPBE": 0.96}, "reaction_energy_eV": {"HSE06": 0.57, "HISS": 0.52, "LC-ωPBE": 0.48, "r²SCAN": 0.84, "r²SCAN+rVV10": 0.83, "RPBE": 0.91}, "eV over the neutral dangling bond alone and H₂O in the gas": {"start": {"HSE06": -0.12, "HISS": -0.16, "LC-ωPBE": -0.09, "r²SCAN": -0.33, "r²SCAN+rVV10": -0.52, "RPBE": 0.17}, "top": {"HSE06": 1.68, "HISS": 1.75, "LC-ωPBE": 1.74, "r²SCAN": 1.43, "r²SCAN+rVV10": 1.22, "RPBE": 2.04}, "end": {"HSE06": 0.45, "HISS": 0.36, "LC-ωPBE": 0.38, "r²SCAN": 0.51, "r²SCAN+rVV10": 0.31, "RPBE": 1.08}}, "agreement_of_the_functionals": "The hybrids' path and the others' join different structures, so their values can't be compared.", "paths": {"HSE06": {"distance_along_it_angstrom": [0.0, 2.5, 5.38, 8.57, 11.07, 12.52, 14.94], "uncorrected_energy_eV": [0.0, 0.05, 0.08, 0.49, 1.8, 0.99, 0.57], "lengths_angstrom": {"Ge91–Si102": [2.35, 2.35, 2.35, 2.35, 2.35, 2.39, 3.03], "Si102–O209": [7.14, 6.22, 4.72, 2.74, 1.72, 1.64, 1.65], "Si102–H211": [6.91, 6.38, 4.62, 3.38, 2.09, 1.68, 1.49], "O209–H211": [0.97, 0.96, 0.96, 0.96, 1.28, 2.18, 2.5]}}, "r²SCAN": {"distance_along_it_angstrom": [0.0, 1.5, 5.18, 8.5, 11.42, 12.98, 14.18], "uncorrected_energy_eV": [0.0, -0.03, 0.06, 0.47, 1.76, 0.85, 0.84], "lengths_angstrom": {"Si102–O209": [7.15, 6.99, 5.07, 2.95, 1.71, 1.65, 1.66], "Si102–H211": [6.91, 6.76, 4.81, 3.71, 2.12, 1.51, 1.55], "O209–H211": [0.97, 0.97, 0.96, 0.96, 1.28, 2.45, 2.37]}}}, "hydrogen's_vibrations_in_r²SCAN": {"moving_atoms_with_all_others_held": ["H211"], "harmonic_modes_per_cm": {"start": [610, 1219, 3540], "top": ["1236i", 595, 917], "end": [531, 822, 1780]}, "zero_point_energy_to_add_eV": {"barrier": {"H": -0.239, "D": -0.169}, "reverse_barrier": {"H": -0.1, "D": -0.071}, "reaction_energy": {"H": -0.139, "D": -0.098}}}, "rates": {"about": "Estimates as (kT/h) exp(−barrier/kT), with any zero-point term above, and with no entropy or tunnelling. They are for atoms that already lie as at that end, so the supply of a reactant isn't in them. A barrier under 0.15 eV has none, nor has a path with no top between its ends, or an end that is held or that lies over a dip. The isotope ratio is from the harmonic partition functions of the modes above. An error of 0.1 eV is a factor of 18 at 125 °C, and of 6 at 400 °C.", "forward at 125 °C": {"log10_per_second": {"HSE06": -6.8, "HISS": -8.2, "LC-ωPBE": -7.2, "r²SCAN": -6.3, "r²SCAN+rVV10": -6.1, "RPBE": -7.7}, "rate_over_that_with_D_for_every_moving_H": 7.4}, "forward at 400 °C": {"log10_per_second": {"HSE06": 1.5, "HISS": 0.6, "LC-ωPBE": 1.2, "r²SCAN": 1.8, "r²SCAN+rVV10": 1.9, "RPBE": 0.9}, "rate_over_that_with_D_for_every_moving_H": 3.2}, "reverse at 125 °C": {"log10_per_second": {"HSE06": -1.3, "HISS": -3.4, "LC-ωPBE": -2.9, "r²SCAN": 2.5, "r²SCAN+rVV10": 2.7, "RPBE": 2.0}, "rate_over_that_with_D_for_every_moving_H": 2.4}, "reverse at 400 °C": {"log10_per_second": {"HSE06": 4.8, "HISS": 3.5, "LC-ωPBE": 3.8, "r²SCAN": 7.0, "r²SCAN+rVV10": 7.1, "RPBE": 6.7}, "rate_over_that_with_D_for_every_moving_H": 1.8}}, "electrons_in_HSE06": {"gap of Si₀.₅Ge₀.₅, eV": 0.74, "start": {"iao_charges": {"O209": -0.8, "H210": 0.39, "H211": 0.39, "Si102": -0.09}, "hirshfeld_spins": {"Si102": 0.57}, "localised orbitals over the valence edge of Si₀.₅Ge₀.₅": [{"eV": -0.69, "spin": "up", "filling": 1.0, "largest_shares": {"Si102": 0.24, "Si81": 0.05, "Ge91": 0.05, "Ge86": 0.04}}, {"eV": 0.89, "spin": "down", "filling": 0.0, "largest_shares": {"Si102": 0.4}}]}, "top": {"iao_charges": {"O209": -0.73, "H210": 0.4, "H211": 0.16, "Si102": 0.37}, "hirshfeld_spins": {"H211": 0.24, "Si97": 0.17, "Si102": 0.14, "O209": 0.14}, "localised orbitals over the valence edge of Si₀.₅Ge₀.₅": [{"eV": -0.09, "spin": "up", "filling": 1.0, "largest_shares": {"H211": 0.31, "Si102": 0.14, "O209": 0.1, "Si97": 0.08}}]}, "end": {"iao_charges": {"O209": -0.82, "H210": 0.39, "H211": -0.1, "Si102": 0.53}, "hirshfeld_spins": {"Ge91": 0.4, "Si102": 0.1, "Si81": 0.06}, "localised orbitals over the valence edge of Si₀.₅Ge₀.₅": [{"eV": 0.82, "spin": "down", "filling": 0.0, "largest_shares": {"Ge91": 0.28, "H211": 0.09, "Si81": 0.06, "Si102": 0.05}}]}}, "ends_in_HSE06": {"start": [{"atom": "O209", "bonds_angstrom": {"H210": 0.957, "H211": 0.967}, "bond_angles_degrees": [105.7]}, {"atom": "H210", "bonds_angstrom": {"O209": 0.957}}, {"atom": "H211", "bonds_angstrom": {"O209": 0.967}}, {"atom": "Si102", "bonds_angstrom": {"Si94": 2.311, "Si97": 2.327, "Ge91": 2.352}, "bond_angles_degrees": [107.3, 108.6, 113.4]}], "end": [{"atom": "O209", "bonds_angstrom": {"H210": 0.96, "Si102": 1.651}, "bond_angles_degrees": [116.6]}, {"atom": "H210", "bonds_angstrom": {"O209": 0.96}}, {"atom": "H211", "bonds_angstrom": {"Si102": 1.487}}, {"atom": "Si102", "bonds_angstrom": {"H211": 1.487, "O209": 1.651, "Si97": 2.333, "Si94": 2.364}, "bond_angles_degrees": [89.0, 105.2, 111.8, 112.3, 114.6, 121.7]}]}, "near_atoms_in_HSE06_angstrom": {"start": {"H211": [-0.27, -0.1, 5.06], "O209": [-1.14, 0.23, 5.34], "Si97": [0.54, -1.36, -1.26], "H210": [-1.04, 1.18, 5.43], "Si102": [-1.06, 0.25, -1.8], "O197": [0.08, -2.16, 0.06], "O177": [0.52, -0.79, 2.18], "O108": [2.03, -0.71, -1.28], "Si138": [-0.15, -2.15, 1.65], "Si124": [1.67, -0.04, 3.02], "O173": [-1.73, -2.19, 2.06], "O191": [-1.44, 2.97, 0.47], "Ge91": [0.04, 1.99, -2.92], "O166": [1.45, 1.57, 2.9], "O152": [-3.43, 1.0, 0.37], "O190": [0.94, 3.79, -0.29], "Si99": [1.66, 3.16, -1.61], "Si94": [-2.72, -0.76, -3.06], "Si125": [-3.02, 2.56, 0.64], "Si131": [-0.42, 4.25, 0.43], "O144": [-2.66, -3.39, -1.11], "O171": [-4.27, -1.43, -0.31], "Si101": [-3.76, -2.26, -1.61], "Si123": [-4.7, -0.02, 0.36], "O114": [1.45, -0.58, 4.54], "O188": [-5.16, -0.3, 1.86], "H115": [1.97, -0.22, 5.26], "O149": [-2.33, -2.52, 4.61], "O147": [1.13, 3.29, 4.91], "Si141": [-3.0, -2.22, 6.03], "O182": [-3.91, -0.89, 5.95], "O176": [-1.04, 4.37, 5.8], "O150": [-1.81, -2.03, 7.11], "Si118": [-2.48, 3.82, 6.22], "O162": [0.58, -0.78, 7.68], "O194": [-2.31, 2.42, 7.03], "Si136": [-0.93, -1.19, 8.15], "O165": [-1.69, 0.2, 8.51]}, "top, those over 0.1 Å from the start": {"H211": [0.0, 0.0, 0.0], "O209": [-1.14, 0.54, -0.24], "Si97": [0.74, -1.42, -1.17], "H210": [-1.98, 0.39, 0.24], "Si102": [-0.91, 0.1, -1.88], "O197": [0.21, -2.35, 0.08], "O108": [2.28, -0.86, -1.28], "Si138": [-0.11, -2.25, 1.66], "Si124": [1.59, -0.11, 3.1], "O173": [-1.7, -2.3, 2.0], "O191": [-1.55, 3.1, 0.53], "O152": [-3.53, 1.08, 0.49], "Si125": [-3.11, 2.68, 0.7], "Si123": [-4.78, 0.01, 0.41], "O114": [1.32, -0.62, 4.6], "O188": [-5.26, -0.3, 1.9], "H115": [1.75, -0.2, 5.35], "O150": [-1.72, -1.97, 7.03]}, "end, those over 0.1 Å from the start": {"H211": [-0.98, 1.41, -1.2], "O209": [-1.53, -0.56, 0.22], "Si97": [0.73, -1.48, -1.21], "H210": [-2.22, -0.06, 0.67], "Si102": [-1.12, -0.06, -1.3], "O197": [0.41, -2.37, 0.1], "O177": [0.48, -0.89, 2.24], "O108": [2.19, -0.77, -1.31], "Si138": [-0.11, -2.25, 1.63], "Si124": [1.6, -0.15, 3.11], "O173": [-1.7, -2.42, 2.0], "Ge91": [0.12, 2.05, -3.08], "O166": [1.42, 1.47, 2.95], "O152": [-3.58, 1.09, 0.41], "O190": [0.86, 3.8, -0.37], "Si94": [-2.65, -0.69, -2.99], "Si125": [-3.1, 2.66, 0.65], "O171": [-4.37, -1.35, -0.35], "Si123": [-4.84, 0.03, 0.36], "O114": [1.36, -0.65, 4.63], "O188": [-5.26, -0.29, 1.86], "H115": [1.81, -0.22, 5.36], "O147": [1.19, 3.19, 4.98], "O182": [-3.81, -0.85, 5.93], "O176": [-1.03, 4.27, 5.75], "O150": [-1.7, -1.97, 7.01]}}, "other_routes_in_r²SCAN": ["Its top lies 0.19 eV over the given one's.", "Its top lies 0.15 eV over the given one's."], "run_times": ["r²SCAN relaxation in our DFT code (208 atoms): 57 s on 16 vCPUs (AMD EPYC).", "r²SCAN single point with a search for lower states in our DFT code, 2 runs (207 to 208 atoms): 113 to 153 s each on 16 vCPUs (AMD EPYC).", "sketches of the reaction's routes from a model of springs: 5 s on 2 vCPUs (AMD EPYC).", "searches for saddles and their ends with a learned potential, and not DFT (210 atoms): 113 s on one shared H100.", "r²SCAN single point in our DFT code, 8 runs (210 atoms): 80 to 160 s each on 16 vCPUs (AMD EPYC, AMD EPYC 9755, Intel Xeon, Intel Xeon Platinum 8488C).", "r²SCAN relaxation of a reaction's end in our DFT code, 17 runs (207 to 210 atoms): 119 to 698 s each on 16 vCPUs (AMD EPYC, AMD EPYC 9755, Intel Xeon).", "search of the reaction's routes with the learned potential PET-MAD (210 atoms): 712 s on 16 vCPUs (AMD EPYC).", "r²SCAN elastic band in our DFT code, 3 runs (210 atoms): 2,828 to 12,822 s each on 32 vCPUs (AMD EPYC, Intel Xeon).", "r²SCAN single point with a search for lower states in our DFT code, 3 runs (210 atoms): 13 s each on one H100.", "HSE06 relaxation in our DFT code (208 atoms): 292 s on 16 vCPUs (AMD EPYC).", "HSE06 single point with a search for lower states in our DFT code, 2 runs (207 to 208 atoms): 31 to 32 s each on one H200.", "HSE06 relaxation of a reaction's end in our DFT code, 2 runs (210 atoms): 25 to 45 s each on one H100.", "HSE06 elastic band in our DFT code (210 atoms): 408 s on one H100.", "HSE06 single point with a search for lower states in our DFT code, 3 runs (210 atoms): 37 to 46 s each on one H100.", "HSE06 relaxation of a reaction's end in our DFT code (207 atoms): 21 s on one H200.", "HISS single point with a search for lower states in our DFT code, 4 runs (208 to 210 atoms): 48 to 64 s each on one H100.", "HISS single point with a search for lower states in our DFT code (207 atoms): 46 s on one H200.", "RPBE single point with a search for lower states in our DFT code, 3 runs (210 atoms): 12 s each on one H100.", "RPBE single point with a search for lower states in our DFT code, 2 runs (207 to 208 atoms): 84 to 101 s each on 16 vCPUs (AMD EPYC).", "r²SCAN+rVV10 single point with a search for lower states in our DFT code, 3 runs (210 atoms): 13 to 14 s each on one H100.", "r²SCAN+rVV10 single point with a search for lower states in our DFT code, 2 runs (207 to 208 atoms): 103 to 320 s each on 16 vCPUs (AMD EPYC, Intel Xeon).", "LC-ωPBE single point with a search for lower states in our DFT code, 3 runs (210 atoms): 70 to 94 s each on one H100.", "LC-ωPBE single point with a search for lower states in our DFT code, 2 runs (207 to 208 atoms): 62 to 73 s each on one H200.", "r²SCAN displacements of hydrogen in our DFT code, 3 runs (210 atoms): 265 to 1,135 s each on 16 vCPUs (AMD EPYC, Intel Xeon, Intel Xeon 6975P-C)."]}